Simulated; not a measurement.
{"formula": "BaIn2Te2Se2", "space_group": "Cccm", "property": "shifts of the vibrations at Γ with pressure", "method": {"name": "harmonic modes at Γ, from force constants by displacements in r²SCAN+rVV10, in cells with 2% less and more volume, with the shape and atoms relaxed", "program": "The DFT code, with our own scripts for the modes and their slopes", "known_error": "In our tests on 14 insulators without moments, half of 62 measured slopes, all under 10 cm⁻¹ per GPa, were met within 0.4, and nine in ten within 1.1."}, "notes": ["A Grüneisen parameter is −d ln ν/d ln V, and a slope is that times the frequency over the bulk modulus, both at zero pressure and 0 K.", "Under 50 cm⁻¹ neither a Grüneisen parameter nor a slope counts as a value, since a small error in the forces can change them much.", "In our tests, two codes' Grüneisen parameters differed by up to 0.15 for lines above 170 cm⁻¹, and mostly by up to 0.4 for those from 90 to 150, and none under 90 was compared. For a line near 90 cm⁻¹ that pressure softens fast, they were −5.9 and −4.4.", "Polar modes are taken at their transverse frequencies.", "The values leave out spin–orbit coupling.", "The remaining notes are on the crystal's structure and ground state.", "The gap in r²SCAN+rVV10 is typically 20 to 30% too narrow, by our tests.", "With spin–orbit coupling a gap in r²SCAN+rVV10 is usually too narrow, so it needn't be nearer the real one than the gap without."], "structure": {"cell": {"a": 7.017, "b": 11.779, "c": 11.765}, "sites": [["Ba", "4a", 0, 0, 0.25], ["In", "8l", 0.009, 0.2682, 0], ["Te", "8k", 0.25, 0.25, 0.3194], ["Se", "8l", 0.2217, 0.081, 0]], "relaxed_in": "r²SCAN+rVV10", "starting_structure": "a calculated one, made by putting other elements into a structure from the Materials Project or the Crystallography Open Database and relaxing it with the learned potential PET-OMat"}, "values": {"highest_mode_slope_cm-1_per_GPa": 5.1, "highest_mode_gruneisen_parameter": 0.6, "least_gruneisen_parameter_of_modes_from_50_cm-1": -0.5, "modes": [{"frequency_cm-1": 29, "symmetry": "B3g", "allowed_in": "Raman", "gruneisen_parameter": null, "slope_cm-1_per_GPa": null, "kinetic_energy_and_motion": "Te 45%, Ba 45%"}, {"frequency_cm-1": 35, "symmetry": "B3u", "allowed_in": "infrared", "gruneisen_parameter": null, "slope_cm-1_per_GPa": null, "kinetic_energy_and_motion": "Te 41%, In 22%, Ba 19%"}, {"frequency_cm-1": 36, "symmetry": "B2g", "allowed_in": "Raman", "gruneisen_parameter": null, "slope_cm-1_per_GPa": null, "kinetic_energy_and_motion": "Te 65%, Ba 22%"}, {"frequency_cm-1": 41, "symmetry": "B2u", "allowed_in": "infrared", "gruneisen_parameter": null, "slope_cm-1_per_GPa": null, "kinetic_energy_and_motion": "In 42%, Te 35%, Se 23%"}, {"frequency_cm-1": 43, "symmetry": "B3g", "allowed_in": "Raman", "gruneisen_parameter": null, "slope_cm-1_per_GPa": null, "kinetic_energy_and_motion": "Te 41%, In 33%, Ba 23%"}, {"frequency_cm-1": 50, "symmetry": "B3u", "allowed_in": "infrared", "gruneisen_parameter": null, "slope_cm-1_per_GPa": null, "kinetic_energy_and_motion": "In 38%, Ba 34%, Se 21%"}, {"frequency_cm-1": 52, "symmetry": "Au", "allowed_in": "neither Raman nor infrared", "gruneisen_parameter": 1.9, "slope_cm-1_per_GPa": 3.7, "kinetic_energy_and_motion": "Te 50%, In 46%"}, {"frequency_cm-1": 54, "symmetry": "B2g", "allowed_in": "Raman", "gruneisen_parameter": 0.0, "slope_cm-1_per_GPa": 0.0, "kinetic_energy_and_motion": "Te 41%, In 38%, Ba 21%"}, {"frequency_cm-1": 58, "symmetry": "B1g", "allowed_in": "Raman", "gruneisen_parameter": -0.5, "slope_cm-1_per_GPa": -1.2, "kinetic_energy_and_motion": "In 66%, Se 31%"}, {"frequency_cm-1": 63, "symmetry": "Ag", "allowed_in": "Raman", "gruneisen_parameter": -0.2, "slope_cm-1_per_GPa": -0.5, "kinetic_energy_and_motion": "In 70%, Se 30%"}, {"frequency_cm-1": 64, "symmetry": "B1u", "allowed_in": "infrared", "gruneisen_parameter": 1.2, "slope_cm-1_per_GPa": 2.8, "kinetic_energy_and_motion": "Ba 60%, Te 18%"}, {"frequency_cm-1": 66, "symmetry": "B2u", "allowed_in": "infrared", "gruneisen_parameter": 0.3, "slope_cm-1_per_GPa": 0.8, "kinetic_energy_and_motion": "In 28%, Ba 27%, Te 24%"}, {"frequency_cm-1": 83, "symmetry": "B1g", "allowed_in": "Raman", "gruneisen_parameter": 1.9, "slope_cm-1_per_GPa": 5.9, "kinetic_energy_and_motion": "Ba 94%"}, {"frequency_cm-1": 89, "symmetry": "B2g", "allowed_in": "Raman", "gruneisen_parameter": 1.7, "slope_cm-1_per_GPa": 5.8, "kinetic_energy_and_motion": "Se 94%"}, {"frequency_cm-1": 93, "symmetry": "B3g", "allowed_in": "Raman", "gruneisen_parameter": 2.0, "slope_cm-1_per_GPa": 7.0, "kinetic_energy_and_motion": "Se 93%"}, {"frequency_cm-1": 97, "symmetry": "B3g", "allowed_in": "Raman", "gruneisen_parameter": 2.1, "slope_cm-1_per_GPa": 7.8, "kinetic_energy_and_motion": "Te 62%, Ba 25%"}, {"frequency_cm-1": 101, "symmetry": "B3u", "allowed_in": "infrared", "gruneisen_parameter": 1.8, "slope_cm-1_per_GPa": 6.8, "kinetic_energy_and_motion": "Te 53%, Ba 27%"}, {"frequency_cm-1": 103, "symmetry": "Au", "allowed_in": "neither Raman nor infrared", "gruneisen_parameter": 1.2, "slope_cm-1_per_GPa": 4.6, "kinetic_energy_and_motion": "Se 92%"}, {"frequency_cm-1": 104, "symmetry": "Ag", "allowed_in": "Raman", "gruneisen_parameter": 0.1, "slope_cm-1_per_GPa": 0.5, "kinetic_energy_and_motion": "Te 49%, In 38%"}, {"frequency_cm-1": 105, "symmetry": "B1g", "allowed_in": "Raman", "gruneisen_parameter": 0.2, "slope_cm-1_per_GPa": 0.8, "kinetic_energy_and_motion": "Te 56%, In 31%"}, {"frequency_cm-1": 109, "symmetry": "B1u", "allowed_in": "infrared", "gruneisen_parameter": 1.9, "slope_cm-1_per_GPa": 7.6, "kinetic_energy_and_motion": "Se 72%, Ba 22%"}, {"frequency_cm-1": 110, "symmetry": "B2u", "allowed_in": "infrared", "gruneisen_parameter": 1.5, "slope_cm-1_per_GPa": 6.2, "kinetic_energy_and_motion": "Te 42%, Ba 39%"}, {"frequency_cm-1": 116, "symmetry": "B2g", "allowed_in": "Raman", "gruneisen_parameter": 2.1, "slope_cm-1_per_GPa": 9.3, "kinetic_energy_and_motion": "Ba 46%, Te 36%"}, {"frequency_cm-1": 131, "symmetry": "B3u", "allowed_in": "infrared", "gruneisen_parameter": 0.7, "slope_cm-1_per_GPa": 3.4, "kinetic_energy_and_motion": "Te 64%, Se 25%"}, {"frequency_cm-1": 140, "symmetry": "B2u", "allowed_in": "infrared", "gruneisen_parameter": 1.3, "slope_cm-1_per_GPa": 7.0, "kinetic_energy_and_motion": "Te 63%, Se 17%, Ba 15%"}, {"frequency_cm-1": 144, "symmetry": "B3g", "allowed_in": "Raman", "gruneisen_parameter": 0.8, "slope_cm-1_per_GPa": 4.5, "kinetic_energy_and_motion": "Te 51%, In 48%"}, {"frequency_cm-1": 151, "symmetry": "B2g", "allowed_in": "Raman", "gruneisen_parameter": 1.1, "slope_cm-1_per_GPa": 6.2, "kinetic_energy_and_motion": "Te 57%, In 37%"}, {"frequency_cm-1": 157, "symmetry": "Ag", "allowed_in": "Raman", "gruneisen_parameter": 0.3, "slope_cm-1_per_GPa": 1.9, "kinetic_energy_and_motion": "Se 46%, Te 40%"}, {"frequency_cm-1": 159, "symmetry": "B1g", "allowed_in": "Raman", "gruneisen_parameter": 0.3, "slope_cm-1_per_GPa": 1.8, "kinetic_energy_and_motion": "Se 53%, Te 32%"}, {"frequency_cm-1": 164, "symmetry": "B3u", "allowed_in": "infrared", "gruneisen_parameter": 0.0, "slope_cm-1_per_GPa": 0.1, "kinetic_energy_and_motion": "Se 52%, In 45%; stretches In–Se"}, {"frequency_cm-1": 164, "symmetry": "B2u", "allowed_in": "infrared", "gruneisen_parameter": 0.0, "slope_cm-1_per_GPa": 0.1, "kinetic_energy_and_motion": "Se 52%, In 45%; stretches In–Se"}, {"frequency_cm-1": 166, "symmetry": "Ag", "allowed_in": "Raman", "gruneisen_parameter": 0.4, "slope_cm-1_per_GPa": 2.4, "kinetic_energy_and_motion": "Se 64%, In 32%; stretches In–Se"}, {"frequency_cm-1": 167, "symmetry": "B1u", "allowed_in": "infrared", "gruneisen_parameter": 0.6, "slope_cm-1_per_GPa": 3.6, "kinetic_energy_and_motion": "In 53%, Te 47%"}, {"frequency_cm-1": 167, "symmetry": "B1g", "allowed_in": "Raman", "gruneisen_parameter": 0.5, "slope_cm-1_per_GPa": 3.3, "kinetic_energy_and_motion": "Se 60%, In 32%; stretches In–Se"}, {"frequency_cm-1": 185, "symmetry": "Au", "allowed_in": "neither Raman nor infrared", "gruneisen_parameter": 0.45, "slope_cm-1_per_GPa": 3.2, "kinetic_energy_and_motion": "In 54%, Te 42%"}, {"frequency_cm-1": 204, "symmetry": "B3u", "allowed_in": "infrared", "gruneisen_parameter": 0.56, "slope_cm-1_per_GPa": 4.3, "kinetic_energy_and_motion": "Se 54%, In 46%; stretches In–Se"}, {"frequency_cm-1": 205, "symmetry": "B2u", "allowed_in": "infrared", "gruneisen_parameter": 0.59, "slope_cm-1_per_GPa": 4.5, "kinetic_energy_and_motion": "Se 54%, In 45%; stretches In–Se"}, {"frequency_cm-1": 223, "symmetry": "B1g", "allowed_in": "Raman", "gruneisen_parameter": 0.56, "slope_cm-1_per_GPa": 4.7, "kinetic_energy_and_motion": "In 52%, Se 42%; stretches In–Se"}, {"frequency_cm-1": 224, "symmetry": "Ag", "allowed_in": "Raman", "gruneisen_parameter": 0.6, "slope_cm-1_per_GPa": 5.1, "kinetic_energy_and_motion": "In 47%, Se 46%; stretches In–Se"}], "bulk_modulus_GPa": 27, "percent_change_of_axes_for_1_percent_of_volume": {"a": 0.19, "b": 0.42, "c": 0.39}}, "ground_state": {"method": "r²SCAN+rVV10", "program": "dft", "energy_above_hull_meV_per_atom": 17, "magnetic_order": "none"}, "notes_on_the_results": {"notes": ["A separate calculation of its harmonic spectrum, by frozen waves, found no imaginary mode at its own wavevectors."]}, "run_times": {"this_property": ["r²SCAN+rVV10 relaxation in a fixed cell, 6 runs (14 atoms, 96 k-points): from 13 s (1 step) to 32 s (4 steps) on 16 vCPUs (AMD EPYC), summing to 2.4 min.", "r²SCAN+rVV10 finite-difference Γ-point phonons with their ground state, 3 runs (14 atoms, 32 k-points): 93 s to 2.1 min each on 16 vCPUs (Intel Xeon), summing to 5.3 min.", "Together these used 2.1 vCPU-hours."]}}